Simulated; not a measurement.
{"property": "core-level binding energies and their shifts (XPS)", "surface": "bare β-Si₃N₄(0001)", "species": "What this step leaves on the surface.", "step": "Dissociative adsorption, on bare β-Si₃N₄(0001): HfCl₄ dissociates at its bond to Cl", "equation": "HfCl₄ → HfCl₃* + Cl*", "notation": "A star marks what is bound to the surface.", "molecules": ["HfCl₄, hafnium tetrachloride"], "structure_from": "r²SCAN+rVV10 in our DFT code relaxed it, after a search with a learned potential. In that functional the step's energy is -6.21 eV, where a negative one is downhill. That doesn't show that the step occurs, and the product may have lower forms.", "series": ["Core levels after a step on several surfaces: HfCl₄ dissociates at its bond to Cl, changing the surface", "Core levels after a step on bare β-Si₃N₄(0001): MCl₄ dissociates at its bond to Cl, changing the central atom M", "Core levels after a step on bare β-Si₃N₄(0001): HfL₄ dissociates at its bond to L, changing the ligand L", "Core levels after a step on bare β-Si₃N₄(0001): HfCl₄ loses one Cl after another, the first as it arrives from the gas, changing the number of ligands already lost"], "slab": "The slab was cut from the bulk crystal, with five atomic planes. Its lowest layers are held at the bulk's places, and their cut bonds are capped with H. Its top was annealed with the learned potential PET-MAD-S 1.6, and r²SCAN+rVV10 then chose among several forms. Here its cell has 45 Si, 60 N, 18 H, Hf and 4 Cl in all, on 1.50 nm², which makes 0.67 of the added species per nm². This is the cleaved face, whose threefold Si and twofold N atoms have states in the gap. The crystal's own narrow channels run straight through the slab, to its held back. The clean face is metastable, as a rearranged form of a slab of 123 atoms lies about 1.5 eV lower in r²SCAN+rVV10.", "definition": "A binding energy is the energy that takes one electron out of that atom's core shell, with the other electrons relaxed and the nuclei held, as in the main line of an X-ray photoelectron spectrum (XPS). It counts from the clean face's vacuum level, with the substrate's own lines held where they are on the clean face, as spectra are aligned in practice. A measured spectrum counts from the sample's Fermi level, and so lies several eV lower, so it's the distances between the lines here, the substrate's included, that compare with one. A shift is this line less the other, so that a positive one is a higher binding energy. Its initial-state part is the change in the depth of the shell's Kohn–Sham level without a hole, and its final-state part is the rest, which is negative where the hole is better screened. Satellites, multiplets and vibrations are left out.", "method": "Plane-wave PAW DFT in VASP 6.6.1, in r²SCAN, HSE06 and PBEsol, all on that one structure, with a cutoff of 450 eV, real-space projectors, Gaussian smearing of 0.05 eV, the Γ point, and the Coulomb kernel cut off across the vacuum. The PAW files are Si_GW, N_GW, H, Hf_sv_GW and Cl_GW. Each energy is the difference of two self-consistent total energies, with and without the hole (ΔSCF). The hole is spherical and has no spin, and the rest of the core is frozen. The runs have no spin. The electron leaves the slab. Our own classical correction turns the thin slab, with a hole in every cell, into a thick solid with one hole. It treats the hole as a charge in a layered dielectric (after Komsa and Pasquarello, Phys. Rev. Lett. 110, 095505, 2013), whose permittivity is the slab's own answer to a field in r²SCAN. With a hole the bands' fillings are held, with few or no empty bands, so VASP's warnings of too few bands and of their order are expected. The energy is minimised until a step gains under 3 meV, or for at most 16 steps (twice, if those still gain over 30), in PBEsol from the ground state's orbitals, and then in each other functional from the last one's. That aims at the state which grows out of the ground state, though where the hole pulls an empty level down, electrons can drift into it. Charges are Bader's, from critic2, and count the hole's own. They're only a rough guide to a shift, since a hole makes its atom's basin swell, and the border between two atoms of one element moves easily. So a species' gain of Bader electrons overstates what the hole draws from the slab, most of all where its atom is bonded to the surface. A bond here is a distance within about 0.4 Å of the sum of two covalent radii.", "scale": "The calculation gives only differences, so each functional is made to match one measured line of each element, which no shift depends on: Hf 4f7/2 at 14.2 eV from the Fermi level in hafnium (as given by the X-Ray Data Booklet), with HSE06 made to match r²SCAN on HfCl4 gas instead; Cl 2p3/2 at 207.39 eV in HCl gas (as given by Beach, 1985); Si 2p3/2 at 107.1 eV in SiH4 gas (our estimate from the 107.3 eV that Ozaki et al., 2016 give for Si 2p, which we take for the doublet's centre); N 1s at 405.52 eV in NH3 gas (as given by Jana and Herbert, 2023). ", "known_errors": "Our lab check was on OH, water and small molecules on oxides, half of them on TiO₂. r²SCAN missed 14 measured shifts between two lines of one element in one sample by 0.30 eV on average, or 11% of their mean size (HSE06 by 0.31 eV and PBEsol by 0.29 eV), and by 1.1 at most, and had the right sign in 14 of the 14 of 0.2 eV or more. It missed 4 distances between lines of unlike elements by 0.34 eV on average, or 0.16% (HSE06 by 0.26 eV and PBEsol by 0.53 eV), and by 0.5 at most. That met our own marks. It had no case like this one, with such a species on this sort of substrate, so these values' errors may be larger. A transition metal's own line in a compound is less sure: r²SCAN missed 6 measured shifts of Ti, Cr, Fe and Co between gases by 0.45 eV on average, or 18% (HSE06 by 0.30 eV). The scale of Hf is set in a metallic crystal, and carries over to other materials less well. On such scales r²SCAN's binding energies of gases were off from measurements by -0.1 to +0.1 eV for Sn, -1.2 to -0.3 eV for Ti, -1.1 to -0.3 eV for Cr, +0.3 to +0.4 eV for Fe and +0.2 to +0.9 eV for Co (at most 0.3%), and no other element was tested. A distance between such a line and another element's has that error too, and shifts between like compounds should be surer. On the molecules by which we chose the PAW files, r²SCAN's shifts differed on average from those of all-electron PySCF, whose whole core relaxes, by 0.04 eV for Hf (2%; 3 molecules; 0.25 eV in the final-state part alone), 0.09 eV for Cl (3%; 7 molecules; 0.03 eV in the final-state part alone), 0.18 eV for Si (7%; 6 molecules; 0.11 eV in the final-state part alone) and 0.04 eV for N (1%; 8 molecules; 0.02 eV in the final-state part alone). In tests on a few insulators and semiconductors, a line moved by 0.03 eV on average and 0.16 at most with the holes twice as far apart, at the same coverage (21 holes, in PBEsol); by 0.03 eV on average and 0.10 at most with a thicker slab (9 holes, in PBEsol); by 0.01 eV on average and 0.08 at most with a finer k-mesh (15 holes, in PBEsol); by 0.03 eV on average and 0.13 at most with a cutoff of 600 eV and exact projectors (9 holes, in r²SCAN). Between our thin slabs of one compound, the distance of the substrate's own lines from each other varies by up to about 0.4 eV (0.7 in SrTiO₃). No shift of a surface species from a free molecule was checked against measurements, and such a one also has the error of the face's vacuum level. The lines are for this coverage, and include the field of the species in the other cells. In three PBEsol tests outside metals, a quarter of the coverage moved a line by 0.14 to 0.37 eV, or 14 to 27% of the species' change to the vacuum level. A line also depends on its structure: bonds 0.02 Å shorter moved one molecule's Hf 4f by 0.22 eV.", "doubts_on_the_structure": ["Each line's atom is described by its bonds in the structure that was used."], "substrate": {"about": "Its own lines are of a hole on one atom near the clean slab's middle, which is only 3 Å under its outermost atoms, moved by their initial-state shifts to the mean of that element's atoms there.", "binding_energy_eV": {"Si 2p3/2": {"r²SCAN": 106.81, "HSE06": 106.81, "PBEsol": 106.73}, "N 1s": {"r²SCAN": 402.64, "HSE06": 402.66, "PBEsol": 402.81}}, "standard_deviation_of_those_atoms'_levels_in_r²SCAN_eV": {"Si": 0.15, "N": 0.25}, "electronic_permittivity_in_the_slab's_middle_in_r²SCAN": 4.3, "change_of_the_vacuum_level_from_the_clean_face's_in_r²SCAN_eV": -0.32}, "lines": [{"line": "Hf 4f7/2", "atom": "Hf1", "which_is": "Hf in Cl3Hf, bonded to 3 Cl, and to 3 N of the surface", "atoms_like_it_with_itself": 1, "bond_lengths_ang": {"Cl": [2.63, 2.66, 2.67], "surface N": [2.07, 2.1, 2.12]}, "height_over_the_clean_face's_outermost_heavy_atom_ang": 0.5, "doubt": "Its energy was slow to settle, probably as electrons drifted into a level that the hole pulls down. So every functional's value may include some or all of that transfer, and a measured line may be split, or lie higher. ", "binding_energy_eV": {"r²SCAN": 22.86, "HSE06": 22.9, "PBEsol": 22.45}, "shifts": [{"from": "free HfCl4's Hf bonded to 4 Cl", "eV": {"r²SCAN": -1.41, "HSE06": -1.37, "PBEsol": -1.44}, "initial-state_part_in_r²SCAN_eV": 0.23, "final-state_part_in_r²SCAN_eV": -1.64}], "in_r²SCAN": {"bader_charge_without_and_with_the_hole_e": [2.38, 2.34], "species'_gain_of_bader_electrons_with_the_hole": 0.81, "correction_for_the_hole's_images_already_included_eV": 1.88}}, {"line": "Cl 2p3/2", "atom": "Cl2", "which_is": "Cl, bonded to Si of the surface", "atoms_like_it_with_itself": 1, "bond_lengths_ang": {"surface Si": [2.06]}, "height_over_the_clean_face's_outermost_heavy_atom_ang": 1.5, "binding_energy_eV": {"r²SCAN": 204.31, "HSE06": 204.26, "PBEsol": 204.35}, "shifts": [{"from": "free HfCl4's Cl bonded to Hf", "eV": {"r²SCAN": -1.82, "HSE06": -1.89, "PBEsol": -1.79}, "initial-state_part_in_r²SCAN_eV": -0.88, "final-state_part_in_r²SCAN_eV": -0.94}], "in_r²SCAN": {"bader_charge_without_and_with_the_hole_e": [-0.77, 0.01], "species'_gain_of_bader_electrons_with_the_hole": 0.18, "correction_for_the_hole's_images_already_included_eV": 2.04}}, {"line": "Cl 2p3/2", "atom": "Cl3", "which_is": "Cl in Cl3Hf, bonded to Hf, and to Si of the surface", "atoms_like_it_with_itself": 3, "bond_lengths_ang": {"Hf": [2.67], "surface Si": [2.16]}, "height_over_the_clean_face's_outermost_heavy_atom_ang": 1.6, "binding_energy_eV": {"r²SCAN": 206.0, "HSE06": 206.02, "PBEsol": 205.94}, "shifts": [{"from": "free HfCl4's Cl bonded to Hf", "eV": {"r²SCAN": -0.13, "HSE06": -0.13, "PBEsol": -0.2}, "initial-state_part_in_r²SCAN_eV": 1.11, "final-state_part_in_r²SCAN_eV": -1.24}], "in_r²SCAN": {"bader_charge_without_and_with_the_hole_e": [-0.73, -0.01], "species'_gain_of_bader_electrons_with_the_hole": 0.29, "range_of_the_like_atoms'_initial-state_shifts_from_this_one_eV": [-0.13, 0.02], "correction_for_the_hole's_images_already_included_eV": 2.03}}, {"line": "Si 2p3/2", "atom": "Si4", "which_is": "surface Si bonded to 3 N, and to Cl of the species", "atoms_like_it_with_itself": 1, "bond_lengths_ang": {"N": [1.63, 1.77, 1.79], "species Cl": [2.06]}, "height_over_the_clean_face's_outermost_heavy_atom_ang": -0.2, "binding_energy_eV": {"r²SCAN": 106.52, "HSE06": 106.53, "PBEsol": 106.45}, "shifts": [{"from": "the substrate's own line", "eV": {"r²SCAN": -0.29, "HSE06": -0.28, "PBEsol": -0.28}, "initial-state_part_in_r²SCAN_eV": -0.34, "final-state_part_in_r²SCAN_eV": 0.05}], "in_r²SCAN": {"bader_charge_without_and_with_the_hole_e": [3.03, 2.87], "correction_for_the_hole's_images_already_included_eV": 1.89}}, {"line": "Si 2p3/2", "atom": "Si5", "which_is": "surface Si bonded to 3 N, and to Cl of the species", "atoms_like_it_with_itself": 3, "bond_lengths_ang": {"N": [1.7, 1.72, 1.72], "species Cl": [2.16]}, "height_over_the_clean_face's_outermost_heavy_atom_ang": -0.3, "binding_energy_eV": {"r²SCAN": 108.08, "HSE06": 108.16, "PBEsol": 107.92}, "shifts": [{"from": "the substrate's own line", "eV": {"r²SCAN": 1.27, "HSE06": 1.34, "PBEsol": 1.2}, "initial-state_part_in_r²SCAN_eV": 1.35, "final-state_part_in_r²SCAN_eV": -0.08}], "in_r²SCAN": {"bader_charge_without_and_with_the_hole_e": [3.01, 2.79], "range_of_the_like_atoms'_initial-state_shifts_from_this_one_eV": [-0.21, 0.05], "correction_for_the_hole's_images_already_included_eV": 1.88}}, {"line": "N 1s", "atom": "N6", "which_is": "surface N bonded to 2 Si, and to Hf of the species", "atoms_like_it_with_itself": 3, "bond_lengths_ang": {"Si": [1.7, 1.75], "species Hf": [2.12]}, "height_over_the_clean_face's_outermost_heavy_atom_ang": -0.4, "binding_energy_eV": {"r²SCAN": 402.74, "HSE06": 402.81, "PBEsol": 402.92}, "shifts": [{"from": "the substrate's own line", "eV": {"r²SCAN": 0.11, "HSE06": 0.15, "PBEsol": 0.11}, "initial-state_part_in_r²SCAN_eV": 0.39, "final-state_part_in_r²SCAN_eV": -0.28}], "in_r²SCAN": {"bader_charge_without_and_with_the_hole_e": [-2.09, -1.62], "range_of_the_like_atoms'_initial-state_shifts_from_this_one_eV": [-0.02, 0.04], "correction_for_the_hole's_images_already_included_eV": 1.88}}], "agreement_of_the_functionals": {"shifts_whose_sign_they_agree_on": 6, "shifts_whose_sign_they_disagree_on": 0, "their_mean_span": "0.08 eV, or 9% of the shifts' mean size"}, "clean_face's_top_atoms'_binding_energies_in_r²SCAN_eV": ["N bonded to 3 Si, 0.0 Å deep: 404.16", "Si bonded to 3 N, 0.5 Å deep: 107.24", "N bonded to 2 Si, 0.2 Å deep: 401.74", "Si bonded to 4 N, 1.6 Å deep: 106.64", "N bonded to 3 Si, 1.7 Å deep: 402.12", "N bonded to 3 Si, 1.7 Å deep: 402.98"], "structure": {"about": "In Å, with z along the outward normal. The atoms with lines are numbered, and the rest of the species and the slab's nearest atoms follow.", "cell_ang": [[13.158, 0.0, 0.0], [-6.579, 11.395, 0.0], [0.0, 0.0, 19.0]], "atoms": ["Hf1 0.00 0.00 0.00", "Cl2 -4.39 -2.41 1.04", "Cl3 2.00 1.37 1.13", "Si4 -5.20 -1.62 -0.68", "Si5 1.60 2.26 -0.80", "N6 1.73 -0.86 -0.85", "Cl 0.23 -2.40 1.11", "Cl -2.15 1.00 1.13", "N -6.83 -1.51 -0.71", "Si 1.23 -2.49 -0.81", "N -0.06 1.92 -0.85", "N 2.15 1.48 -2.23", "N 2.21 3.85 -0.54", "Si 2.66 -0.18 -2.18", "N -4.53 -2.34 -2.16", "N -4.44 -0.01 -0.62", "N -1.58 -1.02 -0.87", "Si -2.77 0.22 -0.82", "N 0.26 -2.57 -2.23", "Si 3.90 3.85 -0.97", "N 2.17 -0.98 -3.65", "Si 1.56 2.24 -3.67", "Si -7.70 -1.38 -2.10", "Si -5.06 -1.59 -3.63", "N 2.28 6.58 -0.76", "N 2.33 -3.81 -0.54", "N 4.60 2.43 -0.73", "Si 2.71 7.46 -2.12", "N 4.37 -0.02 -2.09", "Si 1.41 5.29 -1.00", "Si -1.12 2.37 -2.18", "Si -5.24 1.44 -1.00"]}, "run_times": ["the ground state of a slab in VASP, in PBEsol and then r²SCAN and then HSE06, with its answer to a field (128 atoms): 1,465 s on 16 vCPUs (AMD EPYC).", "a core hole of a slab in VASP, in PBEsol and then r²SCAN and then HSE06, 6 runs (128 atoms): 659 to 1,059 s each on 16 vCPUs (AMD EPYC, Intel Xeon)."]}